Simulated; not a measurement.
{"formula": "BaPdTe", "space_group": "I4_1md", "property": "point defect", "of": {"defect": "As on Te's site"}, "method": {"name": "HSE06 supercell at one k-point, with the atoms held where r²SCAN+rVV10 left them after a search in PBEsol, and corrected for its size", "program": "VASP 6.6.1, with our DFT code for the band gap and the permittivities, and pydefect 0.10.1 for the correction"}, "notes": ["Charges from +1 to −1 were calculated, in a supercell of 54 atoms whose images lie 12.8 Å apart. There, at one mean-value k-point, away from Γ, VASP relaxed eight defect structures with PBEsol, and then, with r²SCAN+rVV10, the best at each charge that the defect held. A relaxation stops, often at its first step in the second functional, once it is predicted to gain under 4 meV more in the first or 8 meV in the second, and that gain is counted. One that runs out of steps may have up to 50 meV left. The size correction (after Kumagai and Oba) uses a static permittivity of 16.5 to 17.1 by axis.", "This method has missed carriers that trap themselves on low-spin Co in its oxides, so it may miss one on Pd here, and a level near a band edge may in truth be deeper.", "Only the nearest neighbours are listed, so longer bonds may be left out.", "The remaining notes are on the crystal's structure and ground state.", "Without spin–orbit coupling, a narrow gap in r²SCAN+rVV10 of a compound of Sb, Te, Hg or Tl can be too wide as well as too narrow."], "caution": "Some of these results are doubtful; see the notes after them.", "structure": {"cell": {"a": 4.625, "c": 16.292}, "sites": [["Ba", "4a", 0, 0, 0], ["Pd", "4a", 0, 0, 0.4178], ["Te", "4a", 0, 0, 0.584]], "relaxed_in": "r²SCAN+rVV10", "starting_structure": "a calculated one from the Alexandria database"}, "values": {"host_band_gap_eV": 1.07, "stable_charges": [0, -1], "transition_levels": [{"charges": "0/-1", "above_valence_band_eV": null, "below_conduction_band_eV": null}]}, "ground_state": {"method": "r²SCAN+rVV10", "program": "our DFT code", "energy_above_hull_meV_per_atom": 60, "magnetic_order": "none"}, "notes_on_the_results": {"notes": ["VASP then ran HSE06 on two of the defect's structures and on the perfect cell, with the atoms held. Those are the states that were stable in r²SCAN or might become so, and the hybrid hasn't tested any other charge. The valence-band top is the perfect cell's highest level, moved by r²SCAN's step from its k-point to the true top, and the gap of 1.1 eV is HSE06's by our DFT code. These values leave out spin–orbit coupling, which hardly changes the ground state's gap.", "A carrier that is widely spread in r²SCAN isn't shown to be localised in the hybrid. In so small a cell its exchange with itself and the size correction then make its level too deep, so that isn't settled. In our tests such acceptors came out 0.15 to 0.35 eV deeper than measured.", "As the Fermi level rises through the gap, the defect's charge goes from 0 to −1. (0/−1) isn't settled, and came out 0.33 eV above the valence-band top and 0.74 eV below the conduction-band bottom. No positive state was found to be stable in the gap.", "Counting from the valence-band top, the study from r²SCAN+rVV10's energies, in the same gap, has (0/−1) at 0.20 eV. Not all of that study's levels are settled.", "At a charge of −1, it has 3 Pd at 2.52 to 2.58 Å, where Te had 3 Pd at 2.69 Å. At a charge of 0, with one unpaired electron and 42% of the atoms' spin on one Pd and one As, it has 3 Pd at 2.51 Å, where Te had 3 Pd at 2.69 Å.", "The remaining notes are on the crystal's structure and ground state.", "Another structure of this formula, one from Alexandria in space group P6_3/mmc, lies 11 meV per atom below the crystal."], "on_the_method": {"known_error": "Only two deep acceptors' levels were checked, which were 0.06 and 0.13 eV deeper than measured."}}, "run_times": {"this_property": ["Our DFT code, r²SCAN single point, 2 runs (6 atoms): 8 s (75 k-points) and 12 s (243 k-points) on 4 vCPUs (AMD EPYC).", "Our DFT code, r²SCAN single point with band energies, 3 runs (6 atoms, 147 k-points): from 10 s (bands at 9 k-points) to 23 s (bands at 87 k-points) on 4 vCPUs, summing to 43 s.", "Our DFT code, HSE06 single point with band energies (6 atoms, 147 k-points, bands at 5 k-points): 2.5 min on 16 vCPUs (AMD EPYC).", "Our DFT code, HSE06 single point (6 atoms, 147 k-points): 64 s on 16 vCPUs (Intel Xeon).", "Our DFT code, r²SCAN DFPT Γ-point phonons, permittivity and Born charges with their ground state (6 atoms, 243 k-points, further k-points of its own for the field's response): 82 s on 16 vCPUs (AMD EPYC).", "pydefect, finite-size charge corrections, 9 runs: 2 to 3 s each on 4 vCPUs, summing to 19 s.", "Its runs, timed or not, include those on the perfect crystal, and the semilocal search for the defect's structures."]}}